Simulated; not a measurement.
{"formula": "WMoSeS3", "space_group": "P3m1", "property": "band gap under pressure", "method": {"name": "r²SCAN+rVV10, from cells of slightly less and more volume with the shape and atoms relaxed, at 0 K", "program": "dft", "known_error": "In our tests of r²SCAN on nine mostly stiff crystals without moments, the gap's dE/d ln V was on average 1.0 eV from the measured one and its dE/dP 7 meV per GPa, though a soft crystal's error per GPa can be many times that."}, "notes": ["Its molecules, chains or layers are only weakly bound to one another, so the modulus, and any slope per GPa, is rough.", "The slopes leave out spin–orbit coupling, which can change them."], "caution": "The crystal's structure or ground state is in some doubt; see the notes after the results.", "structure": {"cell": {"a": 3.201, "c": 25.276}, "sites": [["W", "1a", 0, 0, 0], ["W", "1b", "1/3", "2/3", 0.2461], ["Mo", "1a", 0, 0, 0.4917], ["Mo", "1b", "1/3", "2/3", 0.7455], ["Se", "1a", 0, 0, 0.6784], ["Se", "1a", 0, 0, 0.8125], ["S", "1a", 0, 0, 0.1847], ["S", "1a", 0, 0, 0.3075], ["S", "1b", "1/3", "2/3", 0.0614], ["S", "1b", "1/3", "2/3", 0.4305], ["S", "1b", "1/3", "2/3", 0.5529], ["S", "1b", "1/3", "2/3", 0.9386]], "relaxed_in": "r²SCAN+rVV10", "starting_structure": "a calculated one from the Alexandria database"}, "values": {"gap_slope_with_pressure_meV_per_GPa": -26.5, "gap_slope_with_log_volume_eV": 1.08, "least_direct_gap_slope_with_log_volume_eV": -1.69, "hydrostatic_bulk_modulus_GPa": 40.6}, "ground_state": {"method": "r²SCAN+rVV10", "program": "dft", "energy_above_hull_meV_per_atom": 10, "band_gap_eV": 0.78, "band_gap_with_spin_orbit_eV": 0.76, "magnetic_order": "none"}, "notes_on_the_results": {"notes": ["With 2% less and more volume (steps of 0.02 in ln V), and the shape and atoms relaxed, the pressure changes by +0.93 and −0.70 GPa, which is a bulk modulus of 40.6 GPa. Each 1% of volume changes a by 0.11% and c by 0.79%.", "The r²SCAN+rVV10 gap changes by −26 meV when squeezed and by +18 meV when stretched, so dE/d ln V is 1.08 eV and dE/dP is −26.5 meV per GPa.", "The least direct gap changes by +34 meV when squeezed and by −34 meV when stretched, so its dE/d ln V is −1.69 eV and its dE/dP is 41.8 meV per GPa.", "The remaining notes are on the crystal's structure and ground state.", "At its size, the gap in r²SCAN+rVV10 is typically 20 to 40% too narrow, by our tests, and can be under half the real one."]}, "run_times": {"this_property": ["r²SCAN+rVV10 relaxation in a fixed cell, 5 runs (12 atoms, 225 k-points): from 17 s to 25 s (both of those: 4 steps) on 16 vCPUs (AMD EPYC), summing to 95 s.", "r²SCAN+rVV10 single point with band energies, 3 runs (12 atoms, 144 k-points, bands at 27 k-points): 18 to 21 s each on 4 vCPUs (AMD EPYC), summing to 57 s.", "Together these used 29 vCPU-minutes."]}}